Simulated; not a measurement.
{"material": "amorphous SiO₂/largely crystalline HfO₂ with an oxide layer of 75% In and 25% Ca", "family": "dipole layers between amorphous silica and largely crystalline hafnia", "design": {"dopant": "Ca", "codopant": "In", "share": 75}, "added_cations_1e14_per_cm2": {"Ca": 1.81, "In": 5.44}, "method": "Learned potentials made this structure. NEP89 quenched the two films, and PET-MAD relaxed them, and then, with every mass set to 25 u, melted the middle of the stack at 5000 K, held it at 3200 K for 4.5 ps, cooled it to 1400 K in 9 ps and then to 100 K, and relaxed it. r²SCAN at 500 eV (PAW, Γ point, dipole correction) then relaxed it for up to 12 steps, towards 0.12 eV/Å. Atoms tagged 0 stayed where the potentials put them, and those tagged 2 moved as one body. The undoped stacks' and crystalline oxides' values were calculated beforehand in the DFT code, with the same PAW files. A threshold shift is the vacuum step of a blank, which is the same stack with a layer of HfO₂, less this stack's.", "check_against_measurements": "This method missed its check: for six elements, differences between mean shifts were 0.32 V off, where 0.25 was allowed and predicting no change gives 0.44. That supports a large change's direction, and not its size. The other quantities are unchecked. No measured shift was compared for Ca. No measured shift was compared for In.", "limits": "There is no silicon channel, gate metal or fixed charge, and the layer was put at the interface by hand. The potentials have no explicit long-range electrostatics. PET-MAD's energies favour large dipoles more than r²SCAN's do, so it probably exaggerates differences between layers. The slab's free faces can set its gap. The melt's height is fixed by an assumed volume for each oxide, which the added thickness mostly repeats.", "note": "This is one small glass. Its step scatters from glass to glass by 0.6 to 1.2 V, depending on the layer, so only the mean of many is a prediction. A state's shares are as the DFT code divides it among the atoms, and another division would give other shares.", "zero_of_the_shifts": "The blank only adds HfO₂ to HfO₂, which should shift nothing, yet its vacuum step lies 0.26 ± 0.05 V from that of the stack with no layer, for an unknown cause. So the zero of these shifts is unsure by about that much, and those from the blank were mostly more negative than the measured ones.", "threshold_shift_of_all_cells_V": {"mean": -0.485, "standard_error": 0.079, "cells": 127, "mean_from_the_stack_with_no_layer": -0.219}, "r2SCAN": {"vacuum_step_hafnia_less_silica_eV": -1.05, "slab_gap_eV": 3.179, "highest_filled_state_shares": {"O": 0.95, "Si": 0.0, "Hf": 0.04, "Ca": 0.0, "In": 0.0}, "lowest_empty_state_shares": {"O": 0.55, "Si": 0.05, "Hf": 0.03, "Ca": 0.01, "In": 0.37}, "threshold_shift_V": -0.499, "largest_force_left_eV_per_angstrom": 0.107, "dopants": {"Ca": {"effective_coordination_number": 5.84, "oxygen_bond_angstrom": 2.41, "share_of_its_oxygens_on_Si": 0.73, "share_of_its_oxygens_on_Hf": 0.36}, "In": {"effective_coordination_number": 5.13, "oxygen_bond_angstrom": 2.128, "share_of_its_oxygens_on_Si": 0.46, "share_of_its_oxygens_on_Hf": 0.61}}, "Si_O_Si_bridges": 40, "oxygens_on_one_Si": 16, "O_O_bonds": 0}, "structure_from_the_learned_potentials": {"cell_angstrom": [10.5, 10.5, 29.0], "elements": "O O Si O O O O O O O Si O O O Si Si O O Si Si O O Si Si O O Si O Si Si O Si Si Si Si Si O Si Si O Si O Si O O O O O Si O O O O O O Si O O O O O O O Si O O Si O O O O O Hf O O Hf O O O O O Hf Hf Hf O Hf O O O O Hf O O O Hf O O Hf Hf O O O O O O O Hf O O O Hf Hf Hf O O O O O O O O Hf O O O Hf Hf Hf O Hf O Hf O O Hf O O O O Hf Hf Hf O O Ca O O In O O O In In In Ca O O O In O O In O", "tags": "0101110100101101000010010111110001110000000001010000111101111101111110002112122122111122222122111122112112122111211221212211211212222112112212211111111111111111111", "positions_angstrom": [[8.918, 8.432, 8.451], [2.395, 4.287, 15.701], [9.775, 1.052, 7.217], [7.742, 10.114, 10.156], [1.646, 8.313, 15.2], [5.534, 0.725, 11.167], [4.837, 8.443, 8.049], [10.272, 5.21, 18.021], [6.283, 1.078, 8.665], [0.777, 1.049, 6.63], [6.544, 7.791, 12.165], [5.702, 6.305, 5.62], [9.752, 8.735, 11.048], [4.864, 6.522, 10.029], [7.134, 6.383, 6.493], [0.493, 9.466, 11.792], [3.78, 4.45, 5.365], [2.109, 9.531, 5.505], [1.842, 8.138, 6.346], [5.511, 2.351, 8.019], [7.522, 2.474, 13.758], [2.535, 3.349, 7.319], [4.111, 5.93, 6.016], [7.979, 3.768, 10.476], [6.579, 3.515, 7.796], [9.771, 8.567, 14.462], [0.57, 1.235, 9.977], [4.364, 4.434, 11.687], [0.684, 7.86, 13.992], [8.514, 8.709, 10.027], [4.159, 5.885, 7.64], [8.142, 3.76, 7.518], [2.794, 3.078, 8.888], [3.297, 2.942, 15.638], [2.737, 4.228, 11.439], [8.652, 3.601, 13.423], [8.94, 2.442, 6.918], [2.239, 0.499, 6.203], [9.228, 8.556, 6.86], [8.087, 7.658, 6.091], [5.133, 6.892, 8.483], [8.111, 5.044, 6.493], [3.501, 2.99, 6.055], [4.367, 2.756, 9.088], [4.866, 2.257, 6.545], [10.477, 2.134, 11.14], [2.849, 6.98, 5.697], [6.592, 4.581, 10.399], [3.508, 9.333, 8.378], [3.264, 0.193, 7.484], [6.653, 6.576, 8.035], [2.259, 8.384, 7.915], [7.508, 7.684, 10.828], [1.906, 5.234, 12.335], [2.649, 2.702, 11.95], [4.409, 9.997, 11.394], [0.204, 7.961, 6.403], [2.444, 4.343, 9.845], [7.595, 2.209, 10.642], [6.042, 6.253, 12.37], [5.284, 8.713, 11.82], [3.396, 2.23, 17.124], [8.663, 4.085, 9.029], [6.82, 0.896, 10.167], [3.692, 9.715, 9.952], [8.659, 4.203, 11.904], [5.463, 5.453, 11.093], [1.876, 1.836, 9.256], [10.205, 3.232, 13.854], [9.102, 10.183, 6.608], [2.8, 1.732, 5.272], [9.939, 0.973, 8.837], [10.296, 8.014, 23.301], [3.289, 10.446, 18.166], [8.546, 5.179, 19.979], [6.795, 2.766, 23.304], [10.339, 2.374, 17.958], [1.548, 4.059, 23.675], [3.296, 1.291, 21.914], [6.822, 10.461, 18.107], [10.294, 9.265, 21.718], [3.296, 2.765, 23.301], [4.994, 1.016, 18.032], [10.285, 8.974, 19.671], [0.323, 10.446, 13.071], [10.442, 9.336, 16.284], [8.546, 1.62, 23.728], [3.296, 6.542, 21.916], [6.797, 6.541, 21.915], [8.544, 9.309, 23.676], [8.546, 5.429, 22.203], [5.072, 10.44, 19.967], [10.297, 6.543, 21.912], [1.545, 1.618, 23.726], [1.473, 1.072, 18.169], [5.115, 5.138, 20.099], [1.521, 10.434, 20.025], [10.319, 3.773, 19.502], [3.296, 8.015, 23.303], [5.045, 1.619, 23.727], [1.499, 7.906, 19.886], [5.267, 10.434, 16.073], [10.295, 1.292, 21.915], [10.464, 7.8, 17.713], [8.062, 7.364, 16.374], [5.046, 6.869, 23.728], [4.968, 6.525, 18.542], [6.795, 9.264, 21.719], [10.295, 4.016, 21.721], [6.185, 8.082, 17.85], [6.731, 9.103, 19.667], [6.874, 9.271, 16.349], [6.797, 8.014, 23.302], [1.529, 5.083, 20.071], [6.78, 5.364, 18.048], [5.042, 4.06, 23.676], [8.542, 4.061, 23.678], [6.882, 2.539, 17.47], [6.796, 1.292, 21.916], [4.818, 3.211, 15.04], [8.548, 6.868, 23.728], [5.046, 0.178, 22.203], [8.505, 10.33, 20.107], [8.465, 2.702, 19.698], [3.295, 4.015, 21.718], [3.336, 3.837, 19.626], [6.837, 3.859, 19.493], [1.544, 0.179, 22.2], [3.418, 5.15, 18.147], [5.045, 5.429, 22.203], [5.045, 9.309, 23.676], [8.544, 0.18, 22.203], [6.795, 4.014, 21.72], [2.671, 1.93, 14.508], [3.241, 9.023, 19.63], [1.544, 9.309, 23.674], [1.284, 0.271, 16.268], [5.02, 7.848, 20.055], [3.296, 9.263, 21.718], [10.296, 2.765, 23.304], [8.634, 6.419, 18.132], [1.545, 5.429, 22.203], [1.544, 6.869, 23.728], [5.036, 2.651, 19.335], [4.62, 2.161, 12.88], [0.065, 6.332, 14.135], [7.15, 8.172, 13.629], [8.588, 1.192, 18.209], [3.595, 0.019, 12.662], [3.34, 7.676, 18.056], [1.248, 8.182, 12.506], [1.049, 1.8, 12.909], [1.606, 6.419, 18.33], [1.221, 4.684, 14.149], [3.092, 10.146, 14.968], [8.475, 7.867, 19.489], [10.292, 10.306, 18.197], [8.117, 4.752, 14.542], [8.481, 6.814, 14.439], [1.758, 2.634, 19.494], [1.151, 10.315, 10.583], [6.802, 3.252, 15.564], [8.576, 10.266, 16.261]]}, "structure_after_r2SCAN": {"cell_angstrom": [10.5, 10.5, 29.0], "elements": "O O Si O O O O O O O Si O O O Si Si O O Si Si O O Si Si O O Si O Si Si O Si Si Si Si Si O Si Si O Si O Si O O O O O Si O O O O O O Si O O O O O O O Si O O Si O O O O O Hf O O Hf O O O O O Hf Hf Hf O Hf O O O O Hf O O O Hf O O Hf Hf O O O O O O O Hf O O O Hf Hf Hf O O O O O O O O Hf O O O Hf Hf Hf O Hf O Hf O O Hf O O O O Hf Hf Hf O O Ca O O In O O O In In In Ca O O O In O O In O", "tags": "0101110100101101000010010111110001110000000001010000111101111101111110002112122122111122222122111122112112122111211221212211211212222112112212211111111111111111111", "positions_angstrom": [[8.918, 8.432, 8.451], [2.152, 4.273, 15.63], [9.775, 1.052, 7.217], [7.83, 10.202, 10.147], [1.657, 8.115, 14.846], [5.562, 0.676, 11.184], [4.837, 8.443, 8.049], [10.311, 5.045, 17.415], [6.283, 1.078, 8.665], [0.777, 1.049, 6.63], [6.433, 7.909, 12.123], [5.702, 6.305, 5.62], [9.729, 8.653, 11.004], [4.871, 6.557, 10.04], [7.134, 6.383, 6.493], [0.557, 9.341, 11.626], [3.78, 4.45, 5.365], [2.109, 9.531, 5.505], [1.842, 8.138, 6.346], [5.511, 2.351, 8.019], [7.273, 2.58, 13.671], [2.535, 3.349, 7.319], [4.111, 5.93, 6.016], [7.974, 3.794, 10.464], [6.579, 3.515, 7.796], [9.819, 8.386, 13.913], [0.602, 1.186, 9.94], [4.426, 4.474, 11.696], [0.762, 7.612, 13.609], [8.496, 8.75, 10.0], [4.159, 5.885, 7.64], [8.142, 3.76, 7.518], [2.794, 3.078, 8.888], [3.254, 3.091, 15.534], [2.819, 4.169, 11.43], [8.588, 3.471, 13.346], [8.94, 2.442, 6.918], [2.239, 0.499, 6.203], [9.228, 8.556, 6.86], [8.087, 7.658, 6.091], [5.133, 6.892, 8.483], [8.111, 5.044, 6.493], [3.501, 2.99, 6.055], [4.367, 2.756, 9.088], [4.866, 2.257, 6.545], [10.58, 2.025, 11.174], [2.849, 6.98, 5.697], [6.643, 4.684, 10.394], [3.508, 9.333, 8.378], [3.264, 0.193, 7.484], [6.653, 6.576, 8.035], [2.259, 8.384, 7.915], [7.391, 7.821, 10.796], [1.96, 5.09, 12.38], [2.819, 2.617, 11.838], [4.341, 10.05, 11.366], [0.204, 7.961, 6.403], [2.472, 4.343, 9.846], [7.534, 2.256, 10.652], [6.091, 6.328, 12.381], [5.086, 8.7, 11.851], [3.38, 2.304, 16.984], [8.663, 4.085, 9.029], [6.822, 0.915, 10.167], [3.678, 9.757, 9.924], [8.71, 4.178, 11.864], [5.494, 5.504, 11.103], [1.888, 1.822, 9.226], [10.078, 2.923, 13.776], [9.102, 10.183, 6.608], [2.8, 1.732, 5.272], [9.939, 0.973, 8.837], [10.338, 7.847, 22.694], [3.342, 10.312, 17.518], [8.534, 5.046, 19.351], [6.837, 2.6, 22.696], [10.374, 2.224, 17.397], [1.59, 3.893, 23.068], [3.337, 1.124, 21.307], [6.883, 10.308, 17.559], [10.336, 9.099, 21.11], [3.338, 2.598, 22.694], [5.099, 0.897, 17.585], [10.323, 8.777, 19.08], [0.487, 10.282, 12.937], [10.45, 9.26, 15.728], [8.588, 1.454, 23.121], [3.337, 6.375, 21.309], [6.839, 6.374, 21.308], [8.586, 9.143, 23.068], [8.588, 5.262, 21.596], [5.103, 10.267, 19.373], [10.338, 6.377, 21.305], [1.586, 1.452, 23.119], [1.508, 0.95, 17.688], [5.209, 4.997, 19.478], [1.589, 10.265, 19.435], [10.372, 3.622, 18.923], [3.338, 7.848, 22.696], [5.087, 1.452, 23.12], [1.561, 7.744, 19.259], [5.333, 10.429, 15.535], [10.337, 1.126, 21.308], [10.474, 7.642, 17.156], [8.127, 7.311, 15.89], [5.088, 6.702, 23.12], [5.024, 6.394, 17.934], [6.837, 9.098, 21.112], [10.337, 3.849, 21.114], [6.172, 7.964, 17.214], [6.788, 8.922, 19.061], [6.907, 9.182, 15.7], [6.839, 7.847, 22.695], [1.585, 4.947, 19.442], [6.829, 5.104, 17.282], [5.083, 3.893, 23.069], [8.584, 3.894, 23.07], [6.832, 2.354, 17.099], [6.838, 1.125, 21.309], [4.729, 3.532, 14.979], [8.59, 6.702, 23.121], [5.087, 0.012, 21.596], [8.548, 10.162, 19.512], [8.54, 2.547, 19.173], [3.337, 3.848, 21.11], [3.376, 3.634, 19.005], [6.879, 3.657, 18.957], [1.586, 0.012, 21.593], [3.535, 5.011, 17.585], [5.087, 5.262, 21.596], [5.087, 9.142, 23.069], [8.586, 0.013, 21.595], [6.837, 3.847, 21.112], [2.774, 2.0, 14.415], [3.283, 8.866, 19.006], [1.586, 9.143, 23.066], [1.278, 0.202, 15.749], [5.053, 7.692, 19.454], [3.338, 9.097, 21.111], [10.338, 2.598, 22.696], [8.713, 6.266, 17.541], [1.587, 5.263, 21.596], [1.586, 6.702, 23.121], [5.096, 2.46, 18.967], [4.778, 2.172, 12.971], [0.04, 6.151, 13.787], [7.044, 8.344, 13.573], [8.628, 1.035, 17.666], [3.484, 0.096, 12.584], [3.392, 7.529, 17.424], [1.371, 8.011, 12.158], [1.293, 1.606, 12.839], [1.67, 6.242, 17.666], [1.0, 4.414, 14.02], [3.164, 9.969, 14.823], [8.5, 7.7, 18.905], [10.338, 10.148, 17.65], [8.217, 4.739, 14.409], [8.492, 6.755, 13.974], [1.714, 2.482, 19.054], [1.143, 10.202, 10.395], [6.702, 3.663, 15.513], [8.611, 10.186, 15.695]]}, "run_times": ["melt and quench of 2 cells with the learned potential PET-MAD, 64 runs (163 atoms): 2,152 to 5,158 s each on 4 vCPUs (AMD EPYC, Intel Xeon).", "r²SCAN relaxation, 127 runs (163 atoms): 127 to 1,056 s each on 16 vCPUs (AMD EPYC, Intel Xeon).", "HSE06 single point, 4 runs (163 atoms): 449 to 488 s each on 16 vCPUs (AMD EPYC)."]}